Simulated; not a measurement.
{"material": "amorphous Hf₈₈Y₁₂ oxide", "nominal_atomic_percent": {"Hf": 29.93, "O": 65.99, "Y": 4.08}, "how_its_cells_were_made": "The learned potential PET-MAD-S 1.6 cooled 6 melts of about 100 atoms (starting temperature 4300 to 4500 K) at 95 to 280 K/ps, with its pressure corrected to DFT's, to 45% of their starting temperature, and then to 300 K in a few ps. VASP, in r²SCAN+rVV10 without spin, then relaxed each glass's atoms and volume at 0 K. Springs kept the hot anions from pairing. So fast a quench leaves more disorder than a real glass has, and the composition may really crystallise or unmix.", "cell": "Number 1 of 6. One cell's values scatter about the glass's.", "atoms_in_the_cell": {"Hf": 30, "O": 66, "Y": 4}, "structure": {"method": "A learned potential's quench, last relaxed in r²SCAN+rVV10 by our DFT code.", "cubic_cell_side_angstrom": 10.759, "positions_angstrom": {"Hf": [[8.76, 7.05, 9.5], [0.73, 3.48, 5.64], [9.74, 7.15, 2.4], [6.71, 1.83, 7.85], [6.22, 5.52, 7.22], [4.67, 8.56, 4.73], [1.1, 4.4, 0.21], [9.75, 6.76, 5.64], [4.02, 1.57, 10.54], [2.76, 7.14, 2.06], [6.12, 7.2, 1.33], [6.92, 5.98, 4.01], [3.2, 9.46, 9.14], [6.04, 0.91, 4.9], [6.9, 8.75, 7.17], [3.27, 5.48, 5.39], [1.02, 6.39, 8.24], [6.17, 0.37, 1.84], [8.46, 3.54, 5.55], [9.33, 4.13, 8.74], [6.58, 9.51, 10.0], [6.58, 3.88, 10.62], [10.18, 9.53, 7.6], [1.17, 1.38, 1.49], [3.22, 0.31, 3.58], [1.04, 1.21, 8.83], [9.08, 1.55, 10.74], [9.52, 3.57, 2.59], [1.5, 8.77, 5.11], [0.24, 9.0, 0.36]], "O": [[7.8, 4.01, 3.66], [7.72, 6.31, 2.14], [6.47, 9.21, 1.37], [1.43, 5.3, 6.46], [0.97, 7.37, 1.32], [10.52, 2.91, 9.88], [5.51, 2.32, 1.07], [10.03, 2.44, 4.44], [5.43, 7.34, 3.3], [4.61, 1.86, 3.79], [7.54, 0.37, 0.25], [2.82, 8.8, 3.28], [5.56, 5.04, 1.21], [3.18, 10.14, 5.36], [5.14, 8.78, 8.63], [3.2, 1.08, 1.66], [9.69, 6.01, 7.67], [3.2, 0.85, 8.78], [4.16, 7.47, 0.7], [5.16, 1.83, 6.52], [5.85, 7.27, 5.91], [0.05, 10.12, 5.6], [0.35, 7.43, 4.11], [0.96, 3.26, 1.99], [10.66, 8.13, 9.18], [5.7, 5.08, 9.18], [8.56, 7.34, 4.11], [5.08, 10.2, 3.36], [5.23, 4.85, 4.52], [7.27, 6.94, 7.99], [4.85, 10.55, 10.63], [7.85, 5.56, 5.77], [1.45, 2.32, 7.23], [6.74, 10.69, 8.18], [2.78, 5.18, 0.89], [0.56, 7.82, 6.69], [1.24, 0.58, 3.35], [2.69, 3.48, 5.1], [9.9, 0.61, 8.38], [10.13, 4.86, 4.77], [8.26, 3.17, 1.02], [2.62, 7.51, 8.78], [9.85, 1.54, 1.94], [9.91, 3.38, 6.97], [8.33, 9.04, 8.89], [2.2, 9.5, 0.06], [8.09, 5.14, 9.96], [3.0, 5.68, 3.39], [7.95, 2.57, 9.35], [3.12, 7.5, 5.6], [10.62, 5.56, 9.81], [5.24, 2.58, 9.2], [6.01, 9.83, 5.67], [7.43, 0.73, 3.33], [1.41, 10.06, 8.14], [0.13, 0.36, 10.75], [8.75, 8.59, 6.39], [7.66, 1.65, 5.91], [7.33, 3.81, 7.33], [6.84, 7.51, 10.31], [10.25, 5.24, 1.78], [2.15, 4.8, 9.11], [2.08, 2.36, 10.5], [4.24, 5.0, 7.09], [10.21, 9.37, 2.25], [9.27, 7.81, 0.54]], "Y": [[9.74, 0.18, 3.79], [4.28, 3.9, 2.73], [3.88, 5.98, 9.81], [3.55, 2.89, 7.43]]}}, "density": {"method": "The volume that VASP's r²SCAN+rVV10 gave after the learned potential's quench.", "known_error": "It was 4% from the measured density (root mean square) in 45 oxide glasses and dense films.", "g_per_cm3": 9.02}, "thermal_conductivity": {"method": "Calculated by the harmonic theory of Allen and Feldman, in r²SCAN+rVV10 without spin, by our plane-wave PAW DFT code. That relaxed the cell's atoms again at its volume, to 0.003 eV/Å, and found its force constants by perturbation theory, at 500 eV and Γ. They were interpolated to 4×4×4 wavevectors, with the long-ranged forces of the Born charges. A mode's diffusivity sums its couplings to the others by the heat flux, and we gave that sum's delta function a Gaussian's standard deviation of 1.1 meV, which is four spacings of the lower half of the modes. The modes have Bose–Einstein statistics, and the structure is frozen at every temperature. Anharmonicity, the long free paths of sound waves, any electrons' heat and a film's interfaces are left out.", "known_error": "It usually reads low, and it failed its check on films. For about 55 bulk oxide glasses at room temperature, it gave a median 0.8 of the measured value, and 0.65 to 1.1 for eight in ten. About a quarter of those were measured as diffusivities, which we multiplied by our own heat capacities. For 19 oxide and nitride films the median was 0.8 too, but that range was 0.5 to 1.6, and it predicted the changes between one laboratory's films no better than assuming none. In–Zn and In–Ga–Zn oxides read 0.45 to 0.75, and no oxide of Hf or Zr could be checked. Other temperatures are nearly unchecked, and the cold values can be much lower still, as Si₃N₄'s was at 100 K.", "at_300_k_w_per_m_k": 0.835, "along_x_y_and_z_at_300_k_w_per_m_k": [0.853, 0.774, 0.877], "by_temperature_w_per_m_k": {"100 K": 0.409, "150 K": 0.565, "200 K": 0.685, "250 K": 0.772, "300 K": 0.835, "400 K": 0.913, "500 K": 0.956, "600 K": 0.982}}, "dielectric_response": {"method": "Perturbation theory in r²SCAN+rVV10 by our DFT code, on a shifted 2×2×2 mesh, with the ions' part from the harmonic modes at Γ. One soft mode can dominate that part in a cell.", "known_error": "These weren't themselves checked against measurements. In 356 oxide cells both constants were a median 2% above those of a method in VASP, whose static constant erred by about 25% against measured oxides. That one was 1.6 to 1.8 times too high for five of nine films with much La or Zr, and only 0.4 to 0.6 of the four highest measured constants, those of Nb₂O₅, SrTa₂O₆, LaLuO₃ and a bismuth borate.", "electronic_dielectric_constant": 4.34, "static_dielectric_constant": 18.5, "mean_born_charges_e": {"Hf": 4.92, "O": -2.48, "Y": 3.98}}, "notes_on_the_results": {"remarks": ["1 of the 6 melts showed Bragg peaks at first, and ended amorphous only when cooled again, faster."]}, "run_times": ["r²SCAN+rVV10 relaxation, perturbation theory with a field and Allen–Feldman sums in our DFT code (100 atoms): 980 s on 16 vCPUs (AMD EPYC)."]}